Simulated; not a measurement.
{"formula": "BaAg2SnGe", "space_group": "P4/nmm", "property": "optical response and colour of a metal", "method": {"name": "r²SCAN", "program": "dft", "known_error": "In our tests on 21 metals, its reflectance near 633 nm missed the measured one by 4 percentage points in the median, but by 19 to 28 in copper, TiN and AuAl₂, and in an earlier test by 38 in VN."}, "notes": ["The spectrum is that of independent particles, without local fields or spin–orbit coupling. The free electrons' damping isn't calculated, but taken as 0.1 eV. The transitions between bands are smeared by 0.1 eV, and their lifetimes, which would smooth peaks and dips, are left out.", "A reflectance is a flat surface's at normal incidence, and the colour is that of its mirror reflection in daylight. They and ε are means over polarisations. The film is free-standing and has that mean ε, and the sunlight is AM1.5G. The sphere is far smaller than the wavelength, and a value for a range is a mean over photon energy. The dip is the lowest clear local minimum from 390 to 750 nm, and its place is only rough.", "r²SCAN puts the filled d bands of Ag too high, so any transitions from them begin too low, in a true metal by some tenths of an eV.", "The lowest plasmon is taken as the first energy at which ε₁ rises through zero with an ε₂ under 2, or under 5 if that zero is sharp. The strongest peak of energy loss can lie far higher. Over 8 eV ε₁ often grazes zero, so the plasmon can be many eV wide, and another zero could have counted. Its energy hasn't been tested against measurement."], "values": {"unscreened_plasma_energy_of_free_electrons_eV": 4.99, "least_unscreened_plasma_energy_over_polarisations_eV": 4.09, "polarisation_of_plasmon_and_onset": "across c", "lowest_plasmon_eV": 11.26, "interband_onset_eV": null, "reflectance_percent": {"450 nm": 41, "550 nm": 39, "633 nm": 50, "650 nm": 51}, "permittivity_at_633_nm": {"ε1": -3.7, "ε2": 7.8}, "dip_in_reflectance": {"wavelength_nm": 480, "reflectance_percent": 36}, "interband_ε2": {"0.5 eV": 38, "0.75 eV": 28, "1 eV": 26, "1.25 eV": 19, "1.5 eV": 10, "2 eV": 7.2, "3 eV": 12, "5 eV": 6.2}, "plasmonic_quality_−ε1/ε2_at_633_nm": 0.47, "colour_CIELAB": {"L*": 70, "a*": 8, "b*": 1, "C*": 8}, "sunlight_absorbed_by_an_opaque_piece_percent": 40, "daylight_through_a_10_nm_film_percent": 48, "width_of_hyperbolic_range_eV": 0.0, "absorption_of_a_small_sphere_in_water_um2_per_um3": {"400 to 700 nm": 23, "700 to 1350 nm": 8.1}, "mean_interband_ε2_from_800_to_2500_nm": 23}, "structure": {"origin_choice": 2, "cell": {"a": 4.661, "c": 11.411}, "sites": [["Ba", "2c", 0.25, 0.25, 0.2334], ["Ag", "2a", 0.75, 0.25, 0], ["Ag", "2c", 0.25, 0.25, 0.6491], ["Sn", "2b", 0.75, 0.25, 0.5], ["Ge", "2c", 0.25, 0.25, 0.8805]], "relaxed_in": "r²SCAN", "starting_structure": "a calculated one from the Open Quantum Materials Database"}, "ground_state": {"method": "r²SCAN", "program": "dft", "energy_above_hull_meV_per_atom": 51, "magnetic_order": "none"}, "notes_on_the_results": {"notes": ["The free electrons' plasma energy is 4.99 eV (5.4 across c and 4.1 along c). The plasmon is given for light polarised across c, where the crystal conducts best. That polarisation's ε₁ first rises through zero at 2.46 eV, but with an ε₂ of 7.8 that is too damped to count as a plasmon. The lowest zero that is sharp, or has little loss, is the plasmon at 11.26 eV.", "Up to 8 eV, the mean ε₂ of the transitions between bands has a local peak of 12 at 3.0 eV. For light polarised across c, the ε₂ of the transitions between bands is already over 1 at 0.3 eV, the lowest energy that is looked at, so no onset is given. A clear window, in which it stays under 1 just above the plasmon, is looked for only where the plasmon lies under 5 eV.", "At 633 nm, by axis, ε is −6.2 + 8.7i across c and 1.4 + 6.1i along c. Depending on the polarisation, it reflects 59% across c and 30% along c, a contrast of 29 points.", "Between 0.5 and 5 eV, a small sphere of it in water absorbs with its most prominent peak at 2.15 eV, where its cross-section for each volume is 26 μm² per μm³ and ε is −3.2 + 7.1i for the polarisation that absorbs most. By 5 eV that cross-section has risen further, to 84. The sphere's plasmon needs ε₁ near −3.5 and a small ε₂.", "From 2.98 eV to 4.59 eV, ε₁ is negative for one polarisation and positive for another, and that is the widest of several such stretches. But to count as hyperbolic it has to be larger in size than ε₂ in both, and no such range is 0.05 eV wide. Within that stretch it comes nearest at 3.76 eV, where ε is −3.5 + 7.8i across c and 2.4 + 8.8i along c."]}, "run_times": {"this_property": ["r²SCAN single point with independent-particle optics (10 atoms, 256 k-points, 128-point k-mesh for the optics, 157 bands, k·p interpolation between the k-points): 3.7 min on 4 vCPUs (Intel Xeon)."]}}